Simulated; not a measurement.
{"formula": "MnPd5Al", "space_group": "P4/mmm", "property": "magnetic moments under pressure", "method": {"name": "r²SCAN, from cells of slightly less and more volume with the shape and atoms relaxed, at 0 K", "program": "dft", "known_error": "In our tests of r²SCAN on three strongly magnetic metals, the net moment's fall with pressure was within 12% of the measured one in two of them, but three times too small in YFe₂, and in 29 crystals whose d ln m/d ln V was 1 or more, another meta-GGA found no magnetic order in half, and typically differed by a factor of two in the rest."}, "notes": ["The remaining notes are on the crystal's structure and ground state.", "r²SCAN can give a metal moments that are too large, or that the real one lacks, and can choose the wrong order."], "values": {"log_moment_slope_with_log_volume": 0.24, "hydrostatic_bulk_modulus_GPa": 148}, "structure": {"cell": {"a": 3.99, "c": 6.785}, "sites": [["Mn", "1a", 0, 0, 0], ["Pd", "1c", 0.5, 0.5, 0], ["Pd", "4i", 0, 0.5, 0.2819], ["Al", "1d", 0.5, 0.5, 0.5]], "relaxed_in": "r²SCAN", "starting_structure": "a calculated one from the Alexandria database"}, "ground_state": {"method": "r²SCAN", "program": "dft", "energy_above_hull_meV_per_atom": 88, "magnetic_order": "antiferromagnetic"}, "notes_on_the_results": {"notes": ["With 2% less and more volume (steps of 0.02 in ln V), and the shape and atoms relaxed, in the same magnetic order, the pressure changes by +3.12 and −2.82 GPa, which is a bulk modulus of 148 GPa. Each 1% of volume changes a by 0.36% and c by 0.29%.", "The integral of the spin density's size, which is 0.70 μB per atom, changes by −0.49% when squeezed and by +0.45% when stretched, so d ln m/d ln V is 0.24."]}, "run_times": {"this_property": ["r²SCAN relaxation in a fixed cell, 7 runs (14 atoms, 400 k-points, spin-polarised): from 9 s (2 steps) to 38 s (3 steps) on 16 vCPUs, summing to 2.8 min."]}}